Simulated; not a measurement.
{"material": "amorphous Hf₀.₅Ti₀.₅O₁.₇₁N₀.₁₉ on 4H-SiC", "family": "amorphous insulators on GaN and silicon carbide", "design": {"channel": "4H-SiC", "host": "Hf", "guest": "Ti", "share": 0.5, "nitrogen": 0.1}, "what": "one periodic stack of amorphous Hf₀.₅Ti₀.₅O₁.₇₁N₀.₁₉ and 4H-SiC(0001), with two interfaces", "formula": "Hf17Ti17C120H24N8O68Si120", "method": "Quenched from the melt with the learned potential PET-MAD, and partly relaxed in r²SCAN with the channel's inner planes held. The barriers use this stack's line-up, HSE06 edges for the channel, and dielectric-dependent PBE0 edges for the vibrating glass. The channel is two mirrored halves, whose backs are capped with hydrogen and face each other across a gap.", "check_against_measurements": {"summary": "Barriers for holes were compared with 18 photoemission values from three groups, mostly of simple oxides on GaN. A change of insulator within one group's values was 0.63 eV off, against 1.03 eV for predicting no change, but among the metal oxides alone it was hardly better than predicting no change. Barriers for electrons failed the same check (1.6 eV off, no better than no change), and oxynitrides, the interface's own dipole and the other properties are unchecked.", "properties": {"barrier for holes": {"bar": "missed, with an error in a change of 0.63 eV, where 0.5 was allowed and predicting no change gives 1.03", "least_change_taken_as_resolved": "0.65 eV"}}, "failed": {"barrier for electrons": "an error in a change of 1.63 eV, against a bar of 0.50 and 1.60 for predicting no change"}}, "known_limit": "Against 12 measured cases on GaN and SiC, ten of this method's conduction edges were within about 0.8 eV, as often high as low. MgO's was about 3 eV too low, and that of an oxide of Al and Ti 1.5 eV too high. So a change in the barrier for electrons between insulators was no better than predicting none.", "caveats": ["By our own rule, a cell is partly crystallised if its cations' strongest Bragg peak is over half a perfect crystal's. Glassy ones have 0.15 to 0.4 of it, and some lie between.", "The hybrid's gaps of these glasses can miss those of real films by about 2 eV either way. Silica's is 9.9 eV against a measured 8.9 (Afanas'ev and Stesmans, 2000), and MgO's barriers on GaN are 2.3 eV for holes and 0.1 for electrons, against a measured 1.2 and 2.8 (Supardan and colleagues, 2019)."], "against_photoemission": "This very pair wasn't compared. In the check's Al₂Hf₂O₇ on 4H-SiC, the insulator's conduction edge over the channel's valence edge is 0.24 eV below one group's measured value, and the barrier for holes is 1.01 eV above one group's measured value. In the check's HfO₂ on 4H-SiC, the insulator's conduction edge over the channel's valence edge is 0.23 eV above one group's measured value, and the barrier for holes is 0.57 eV above one group's measured value. Nitrogen moves the valence edge, and this design may miss by another amount.", "quench_ps": 13.8, "partly_crystallised": false, "strongest_bragg_peak_of_the_cations": 0.26, "barriers_ev": {"electrons": -0.713, "holes": 1.879}, "r2scan_gap_at_one_k_point_ev": 1.279, "largest_force_left_ev_angstrom": 0.11, "structure_from_learned_potential": {"lattice_angstrom": [[9.228, 5.328, 0.0], [-9.228, 5.328, 0.0], [0.0, 0.0, 43.514]], "sites_fractional": [["Si", 0.9941, 0.4939, 0.6302], ["Si", 0.1691, 0.8321, 0.631], ["Si", 0.996, 0.0011, 0.6293], ["Si", 0.1632, 0.3351, 0.6303], ["Si", 0.3311, 0.665, 0.629], ["Si", 0.324, 0.1657, 0.631], ["Si", 0.5002, 0.5031, 0.6304], ["Si", 0.6671, 0.8359, 0.6292], ["Si", 0.4983, 0.003, 0.6291], ["Si", 0.6612, 0.3312, 0.6288], ["Si", 0.8313, 0.6664, 0.6299], ["Si", 0.8285, 0.1663, 0.6298], ["C", 0.1627, 0.6632, 0.6159], ["C", 0.331, 0.0016, 0.6158], ["C", 0.1621, 0.168, 0.6151], ["C", 0.332, 0.4998, 0.6154], ["C", 0.4977, 0.8343, 0.6156], ["C", 0.4943, 0.3327, 0.6162], ["C", 0.6661, 0.6683, 0.6151], ["C", 0.831, 0.0017, 0.6147], ["C", 0.6641, 0.166, 0.6146], ["C", 0.8304, 0.499, 0.6156], ["C", 0.0011, 0.8339, 0.6168], ["C", 0.9959, 0.3306, 0.6151], ["Si", 0.1656, 0.6658, 0.5722], ["Si", 0.3328, 0.0005, 0.5723], ["Si", 0.166, 0.1672, 0.5721], ["Si", 0.333, 0.4997, 0.5721], ["Si", 0.4996, 0.8335, 0.572], ["Si", 0.4985, 0.3331, 0.5724], ["Si", 0.6665, 0.6668, 0.572], ["Si", 0.8332, 0.0007, 0.5717], ["Si", 0.6664, 0.1664, 0.5716], ["Si", 0.833, 0.4999, 0.5721], ["Si", 0.0005, 0.8335, 0.5726], ["Si", 0.9993, 0.3325, 0.572], ["C", 0.1667, 0.5, 0.5576], ["C", 0.3333, 0.8333, 0.5576], ["C", 0.1667, 1.0, 0.5576], ["C", 0.3333, 0.3333, 0.5576], ["C", 0.5, 0.6667, 0.5576], ["C", 0.5, 0.1667, 0.5576], ["C", 0.6667, 0.5, 0.5576], ["C", 0.8333, 0.8333, 0.5576], ["C", 0.6667, 1.0, 0.5576], ["C", 0.8333, 0.3333, 0.5576], ["C", 0.0, 0.6667, 0.5576], ["C", 0.0, 0.1667, 0.5576], ["Si", 0.1667, 0.5, 0.5141], ["Si", 0.3333, 0.8333, 0.5141], ["Si", 0.1667, 1.0, 0.5141], ["Si", 0.3333, 0.3333, 0.5141], ["Si", 0.5, 0.6667, 0.5141], ["Si", 0.5, 0.1667, 0.5141], ["Si", 0.6667, 0.5, 0.5141], ["Si", 0.8333, 0.8333, 0.5141], ["Si", 0.6667, 1.0, 0.5141], ["Si", 0.8333, 0.3333, 0.5141], ["Si", 0.0, 0.6667, 0.5141], ["Si", 0.0, 0.1667, 0.5141], ["C", 0.1667, 0.6667, 0.4996], ["C", 0.3333, 0.0, 0.4996], ["C", 0.1667, 0.1667, 0.4996], ["C", 0.3333, 0.5, 0.4996], ["C", 0.5, 0.8333, 0.4996], ["C", 0.5, 0.3333, 0.4996], ["C", 0.6667, 0.6667, 0.4996], ["C", 0.8333, 0.0, 0.4996], ["C", 0.6667, 0.1667, 0.4996], ["C", 0.8333, 0.5, 0.4996], ["C", 0.0, 0.8333, 0.4996], ["C", 0.0, 0.3333, 0.4996], ["Si", 0.1667, 0.6667, 0.4562], ["Si", 0.3333, 0.0, 0.4562], ["Si", 0.1667, 0.1667, 0.4562], ["Si", 0.3333, 0.5, 0.4562], ["Si", 0.5, 0.8333, 0.4562], ["Si", 0.5, 0.3333, 0.4562], ["Si", 0.6667, 0.6667, 0.4562], ["Si", 0.8333, 0.0, 0.4562], ["Si", 0.6667, 0.1667, 0.4562], ["Si", 0.8333, 0.5, 0.4562], ["Si", 0.0, 0.8333, 0.4562], ["Si", 0.0, 0.3333, 0.4562], ["C", 1.0, 0.5, 0.4419], ["C", 0.1667, 0.8333, 0.4419], ["C", 0.0, 0.0, 0.4419], ["C", 0.1667, 0.3333, 0.4419], ["C", 0.3333, 0.6667, 0.4419], ["C", 0.3333, 0.1667, 0.4419], ["C", 0.5, 0.5, 0.4419], ["C", 0.6667, 0.8333, 0.4419], ["C", 0.5, 1.0, 0.4419], ["C", 0.6667, 0.3333, 0.4419], ["C", 0.8333, 0.6667, 0.4419], ["C", 0.8333, 0.1667, 0.4419], ["Si", 1.0, 0.5, 0.3983], ["Si", 0.1667, 0.8333, 0.3983], ["Si", 0.0, 0.0, 0.3983], ["Si", 0.1667, 0.3333, 0.3983], ["Si", 0.3333, 0.6667, 0.3983], ["Si", 0.3333, 0.1667, 0.3983], ["Si", 0.5, 0.5, 0.3983], ["Si", 0.6667, 0.8333, 0.3983], ["Si", 0.5, 1.0, 0.3983], ["Si", 0.6667, 0.3333, 0.3983], ["Si", 0.8333, 0.6667, 0.3983], ["Si", 0.8333, 0.1667, 0.3983], ["C", 0.1667, 0.6667, 0.3838], ["C", 0.3333, 0.0, 0.3838], ["C", 0.1667, 0.1667, 0.3838], ["C", 0.3333, 0.5, 0.3838], ["C", 0.5, 0.8333, 0.3838], ["C", 0.5, 0.3333, 0.3838], ["C", 0.6667, 0.6667, 0.3838], ["C", 0.8333, 0.0, 0.3838], ["C", 0.6667, 0.1667, 0.3838], ["C", 0.8333, 0.5, 0.3838], ["C", 0.0, 0.8333, 0.3838], ["C", 0.0, 0.3333, 0.3838], ["H", 0.1667, 0.6667, 0.3592], ["H", 0.3333, 0.0, 0.3592], ["H", 0.1667, 0.1667, 0.3592], ["H", 0.3333, 0.5, 0.3592], ["H", 0.5, 0.8333, 0.3592], ["H", 0.5, 0.3333, 0.3592], ["H", 0.6667, 0.6667, 0.3592], ["H", 0.8333, 0.0, 0.3592], ["H", 0.6667, 0.1667, 0.3592], ["H", 0.8333, 0.5, 0.3592], ["H", 0.0, 0.8333, 0.3592], ["H", 0.0, 0.3333, 0.3592], ["Si", 0.0032, 0.5021, 0.9975], ["Si", 0.1715, 0.8397, 0.9981], ["Si", 0.0039, 0.0028, 0.0008], ["Si", 0.1705, 0.3386, 0.999], ["Si", 0.3367, 0.6731, 0.0019], ["Si", 0.3374, 0.1689, 0.999], ["Si", 0.5013, 0.4985, 0.9991], ["Si", 0.6679, 0.8309, 0.0013], ["Si", 0.504, 0.0036, 0.0029], ["Si", 0.6685, 0.3327, 0.9988], ["Si", 0.8357, 0.6685, 0.9999], ["Si", 0.8332, 0.1609, 0.9981], ["C", 0.1671, 0.6701, 0.0139], ["C", 0.3351, 0.0028, 0.0148], ["C", 0.1707, 0.1709, 0.0136], ["C", 0.3363, 0.5039, 0.0142], ["C", 0.5034, 0.8358, 0.0157], ["C", 0.5023, 0.3331, 0.0141], ["C", 0.6673, 0.6644, 0.0146], ["C", 0.8358, 0.9989, 0.015], ["C", 0.6715, 0.169, 0.0148], ["C", 0.836, 0.5005, 0.0135], ["C", 0.0038, 0.8357, 0.0139], ["C", 0.0003, 0.333, 0.0127], ["Si", 0.166, 0.6672, 0.0574], ["Si", 0.3331, 0.0006, 0.0579], ["Si", 0.1675, 0.1677, 0.0574], ["Si", 0.3338, 0.5005, 0.0577], ["Si", 0.5006, 0.8336, 0.0586], ["Si", 0.5005, 0.3331, 0.0574], ["Si", 0.6667, 0.6658, 0.0578], ["Si", 0.834, 0.0002, 0.0579], ["Si", 0.6681, 0.1678, 0.0578], ["Si", 0.8338, 0.4998, 0.0571], ["Si", 0.0008, 0.8335, 0.0575], ["Si", 0.9997, 0.3333, 0.0568], ["C", 0.1667, 0.5, 0.0722], ["C", 0.3333, 0.8333, 0.0722], ["C", 0.1667, 1.0, 0.0722], ["C", 0.3333, 0.3333, 0.0722], ["C", 0.5, 0.6667, 0.0722], ["C", 0.5, 0.1667, 0.0722], ["C", 0.6667, 0.5, 0.0722], ["C", 0.8333, 0.8333, 0.0722], ["C", 0.6667, 1.0, 0.0722], ["C", 0.8333, 0.3333, 0.0722], ["C", 0.0, 0.6667, 0.0722], ["C", 0.0, 0.1667, 0.0722], ["Si", 0.1667, 0.5, 0.1157], ["Si", 0.3333, 0.8333, 0.1157], ["Si", 0.1667, 1.0, 0.1157], ["Si", 0.3333, 0.3333, 0.1157], ["Si", 0.5, 0.6667, 0.1157], ["Si", 0.5, 0.1667, 0.1157], ["Si", 0.6667, 0.5, 0.1157], ["Si", 0.8333, 0.8333, 0.1157], ["Si", 0.6667, 1.0, 0.1157], ["Si", 0.8333, 0.3333, 0.1157], ["Si", 0.0, 0.6667, 0.1157], ["Si", 0.0, 0.1667, 0.1157], ["C", 0.1667, 0.6667, 0.1302], ["C", 0.3333, 0.0, 0.1302], ["C", 0.1667, 0.1667, 0.1302], ["C", 0.3333, 0.5, 0.1302], ["C", 0.5, 0.8333, 0.1302], ["C", 0.5, 0.3333, 0.1302], ["C", 0.6667, 0.6667, 0.1302], ["C", 0.8333, 0.0, 0.1302], ["C", 0.6667, 0.1667, 0.1302], ["C", 0.8333, 0.5, 0.1302], ["C", 0.0, 0.8333, 0.1302], ["C", 0.0, 0.3333, 0.1302], ["Si", 0.1667, 0.6667, 0.1736], ["Si", 0.3333, 0.0, 0.1736], ["Si", 0.1667, 0.1667, 0.1736], ["Si", 0.3333, 0.5, 0.1736], ["Si", 0.5, 0.8333, 0.1736], ["Si", 0.5, 0.3333, 0.1736], ["Si", 0.6667, 0.6667, 0.1736], ["Si", 0.8333, 0.0, 0.1736], ["Si", 0.6667, 0.1667, 0.1736], ["Si", 0.8333, 0.5, 0.1736], ["Si", 0.0, 0.8333, 0.1736], ["Si", 0.0, 0.3333, 0.1736], ["C", 1.0, 0.5, 0.1879], ["C", 0.1667, 0.8333, 0.1879], ["C", 0.0, 0.0, 0.1879], ["C", 0.1667, 0.3333, 0.1879], ["C", 0.3333, 0.6667, 0.1879], ["C", 0.3333, 0.1667, 0.1879], ["C", 0.5, 0.5, 0.1879], ["C", 0.6667, 0.8333, 0.1879], ["C", 0.5, 1.0, 0.1879], ["C", 0.6667, 0.3333, 0.1879], ["C", 0.8333, 0.6667, 0.1879], ["C", 0.8333, 0.1667, 0.1879], ["Si", 1.0, 0.5, 0.2315], ["Si", 0.1667, 0.8333, 0.2315], ["Si", 0.0, 0.0, 0.2315], ["Si", 0.1667, 0.3333, 0.2315], ["Si", 0.3333, 0.6667, 0.2315], ["Si", 0.3333, 0.1667, 0.2315], ["Si", 0.5, 0.5, 0.2315], ["Si", 0.6667, 0.8333, 0.2315], ["Si", 0.5, 1.0, 0.2315], ["Si", 0.6667, 0.3333, 0.2315], ["Si", 0.8333, 0.6667, 0.2315], ["Si", 0.8333, 0.1667, 0.2315], ["C", 0.1667, 0.6667, 0.2459], ["C", 0.3333, 0.0, 0.2459], ["C", 0.1667, 0.1667, 0.2459], ["C", 0.3333, 0.5, 0.2459], ["C", 0.5, 0.8333, 0.2459], ["C", 0.5, 0.3333, 0.2459], ["C", 0.6667, 0.6667, 0.2459], ["C", 0.8333, 0.0, 0.2459], ["C", 0.6667, 0.1667, 0.2459], ["C", 0.8333, 0.5, 0.2459], ["C", 0.0, 0.8333, 0.2459], ["C", 0.0, 0.3333, 0.2459], ["H", 0.1667, 0.6667, 0.2705], ["H", 0.3333, 0.0, 0.2705], ["H", 0.1667, 0.1667, 0.2705], ["H", 0.3333, 0.5, 0.2705], ["H", 0.5, 0.8333, 0.2705], ["H", 0.5, 0.3333, 0.2705], ["H", 0.6667, 0.6667, 0.2705], ["H", 0.8333, 0.0, 0.2705], ["H", 0.6667, 0.1667, 0.2705], ["H", 0.8333, 0.5, 0.2705], ["H", 0.0, 0.8333, 0.2705], ["H", 0.0, 0.3333, 0.2705], ["O", 0.0797, 0.4972, 0.7253], ["Hf", 0.2923, 0.4838, 0.8609], ["N", 0.7813, 0.6475, 0.8032], ["N", 0.6707, 0.3266, 0.9589], ["O", 0.1116, 0.4897, 0.8346], ["O", 0.6817, 0.8531, 0.6664], ["Hf", 0.336, 0.3719, 0.7598], ["O", 0.2186, 0.1856, 0.9133], ["O", 0.837, 0.4613, 0.8377], ["O", 0.5639, 0.2562, 0.8311], ["Hf", 0.1855, 0.5159, 0.9365], ["O", 0.1982, 0.8274, 0.6681], ["N", 0.5073, 0.5195, 0.6701], ["Ti", 0.855, 0.4695, 0.7426], ["O", 0.6318, 0.793, 0.9033], ["O", 0.006, 0.0037, 0.9624], ["O", 0.4191, 0.696, 0.8463], ["O", 0.9194, 0.2559, 0.7914], ["O", 0.3981, 0.7626, 0.777], ["Ti", 0.0674, 0.8433, 0.7471], ["Ti", 0.997, 0.3383, 0.6949], ["O", 0.8586, 0.2359, 0.85], ["Ti", 0.204, 0.6333, 0.7525], ["Ti", 0.423, 0.123, 0.8586], ["Hf", 0.5495, 0.7191, 0.7534], ["O", 0.9838, 0.466, 0.6674], ["O", 0.8294, 0.2951, 0.7225], ["Hf", 0.4918, 0.8429, 0.8836], ["O", 0.4714, 0.2217, 0.8937], ["N", 0.1967, 0.8684, 0.9582], ["O", 0.2175, 0.801, 0.7318], ["O", 0.5734, 0.0684, 0.7907], ["O", 0.9871, 0.0098, 0.6669], ["Ti", 0.8214, 0.8281, 0.8149], ["O", 0.4611, 0.0892, 0.7273], ["O", 0.2078, 0.3153, 0.8344], ["O", 0.2664, 0.3145, 0.7178], ["O", 0.6608, 0.5025, 0.9104], ["Hf", 0.8321, 0.5121, 0.9363], ["O", 0.96, 0.8998, 0.9094], ["O", 0.3117, 0.7173, 0.9079], ["O", 0.2509, 0.9911, 0.7778], ["O", 0.3338, 0.1679, 0.961], ["O", 0.4026, 0.4866, 0.8995], ["Hf", 0.3515, 0.837, 0.6949], ["Hf", 0.5956, 0.4503, 0.8079], ["O", 0.6854, 0.4187, 0.7205], ["Hf", 0.4314, 0.3369, 0.9271], ["O", 0.812, 0.7653, 0.8587], ["Hf", 0.6974, 0.6, 0.7031], ["Ti", 0.1387, 0.1412, 0.6939], ["O", 0.5093, 0.9981, 0.9108], ["O", 0.9866, 0.8921, 0.7853], ["O", 0.6676, 0.822, 0.9641], ["O", 0.6485, 0.3131, 0.6657], ["Ti", 0.0175, 0.8031, 0.8788], ["O", 0.9647, 0.6213, 0.8949], ["Hf", 0.6833, 0.1682, 0.934], ["Hf", 0.7488, 0.2586, 0.8103], ["N", 0.0144, 0.5113, 0.9575], ["Ti", 0.8554, 0.0694, 0.8602], ["O", 0.4987, 0.0076, 0.6676], ["Hf", 0.5103, 0.8702, 0.8136], ["Hf", 0.9554, 0.4414, 0.8721], ["O", 0.7256, 0.7957, 0.7238], ["Ti", 0.7854, 0.9754, 0.6988], ["Ti", 0.3486, 0.8612, 0.9409], ["O", 0.9668, 0.1466, 0.7114], ["O", 0.1976, 0.9245, 0.895], ["O", 0.377, 0.6812, 0.7226], ["N", 0.7655, 0.4112, 0.7807], ["O", 0.4557, 0.2835, 0.7753], ["O", 0.1026, 0.9849, 0.7224], ["O", 0.8244, 0.0749, 0.9], ["O", 0.6715, 0.8399, 0.7922], ["O", 0.4898, 0.48, 0.9622], ["Ti", 0.4368, 0.1026, 0.7677], ["O", 0.9712, 0.0248, 0.8327], ["O", 0.5197, 0.5011, 0.8456], ["Ti", 0.9352, 0.6166, 0.8101], ["O", 0.902, 0.6713, 0.732], ["O", 0.1602, 0.2073, 0.7817], ["N", 0.1625, 0.3451, 0.6705], ["O", 0.1257, 0.4358, 0.8927], ["O", 0.4992, 0.5467, 0.7836], ["Ti", 0.1524, 0.014, 0.9299], ["N", 0.8179, 0.1289, 0.9591], ["O", 0.497, 0.5352, 0.7281], ["O", 0.3374, 0.667, 0.6673], ["O", 0.2644, 0.0923, 0.8372], ["O", 0.8167, 0.1676, 0.6685], ["O", 0.2205, 0.4739, 0.7735], ["O", 0.6409, 0.9913, 0.7151], ["O", 0.8126, 0.338, 0.9056], ["O", 0.505, 0.002, 0.9652], ["O", 0.8238, 0.6609, 0.6671], ["Hf", 0.6425, 0.189, 0.6996], ["O", 0.0455, 0.7601, 0.8384], ["Ti", 0.1356, 0.0604, 0.8067], ["Ti", 0.1016, 0.3545, 0.805], ["Ti", 0.3558, 0.505, 0.6922], ["O", 0.1849, 0.362, 0.9615], ["O", 0.8391, 0.6683, 0.9625], ["O", 0.3369, 0.6915, 0.9636], ["O", 0.4446, 0.9587, 0.8489], ["Hf", 0.8215, 0.9503, 0.936], ["Hf", 0.6292, 0.6221, 0.8822], ["O", 0.6786, 0.9397, 0.8465], ["O", 0.0556, 0.6359, 0.7757], ["O", 0.2878, 0.1528, 0.6681]]}, "structure_after_r2scan": {"lattice_angstrom": [[9.228, 5.328, 0.0], [-9.228, 5.328, 0.0], [0.0, 0.0, 43.514]], "sites_fractional": [["Si", 0.9965, 0.495, 0.6301], ["Si", 0.1683, 0.832, 0.6306], ["Si", 0.9957, 0.0003, 0.6292], ["Si", 0.165, 0.3337, 0.6295], ["Si", 0.3313, 0.6659, 0.6293], ["Si", 0.3251, 0.164, 0.6302], ["Si", 0.4996, 0.5027, 0.63], ["Si", 0.668, 0.836, 0.6296], ["Si", 0.4995, 0.0023, 0.6292], ["Si", 0.6626, 0.331, 0.6292], ["Si", 0.8309, 0.6651, 0.63], ["Si", 0.8295, 0.1666, 0.6295], ["C", 0.1636, 0.664, 0.6158], ["C", 0.3321, 0.0006, 0.6157], ["C", 0.1627, 0.1663, 0.6148], ["C", 0.3323, 0.5007, 0.6153], ["C", 0.4986, 0.834, 0.6159], ["C", 0.4955, 0.3324, 0.6163], ["C", 0.6664, 0.6682, 0.6153], ["C", 0.8313, 0.0016, 0.6147], ["C", 0.6647, 0.1661, 0.6147], ["C", 0.8314, 0.4987, 0.6158], ["C", 0.0001, 0.8331, 0.6169], ["C", 0.9973, 0.3308, 0.615], ["Si", 0.1658, 0.6659, 0.5722], ["Si", 0.3331, 0.0003, 0.5722], ["Si", 0.1659, 0.1667, 0.5718], ["Si", 0.3331, 0.5, 0.5719], ["Si", 0.4998, 0.8334, 0.5721], ["Si", 0.4988, 0.3331, 0.5724], ["Si", 0.6665, 0.6669, 0.572], ["Si", 0.8331, 0.0006, 0.5717], ["Si", 0.6664, 0.1663, 0.5717], ["Si", 0.8331, 0.4997, 0.5722], ["Si", 0.0003, 0.8332, 0.5725], ["Si", 0.9994, 0.3324, 0.5719], ["C", 0.1667, 0.5, 0.5576], ["C", 0.3333, 0.8333, 0.5576], ["C", 0.1667, 1.0, 0.5576], ["C", 0.3333, 0.3333, 0.5576], ["C", 0.5, 0.6667, 0.5576], ["C", 0.5, 0.1667, 0.5576], ["C", 0.6667, 0.5, 0.5576], ["C", 0.8333, 0.8333, 0.5576], ["C", 0.6667, 1.0, 0.5576], ["C", 0.8333, 0.3333, 0.5576], ["C", 0.0, 0.6667, 0.5576], ["C", 0.0, 0.1667, 0.5576], ["Si", 0.1667, 0.5, 0.5141], ["Si", 0.3333, 0.8333, 0.5141], ["Si", 0.1667, 1.0, 0.5141], ["Si", 0.3333, 0.3333, 0.5141], ["Si", 0.5, 0.6667, 0.5141], ["Si", 0.5, 0.1667, 0.5141], ["Si", 0.6667, 0.5, 0.5141], ["Si", 0.8333, 0.8333, 0.5141], ["Si", 0.6667, 1.0, 0.5141], ["Si", 0.8333, 0.3333, 0.5141], ["Si", 0.0, 0.6667, 0.5141], ["Si", 0.0, 0.1667, 0.5141], ["C", 0.1667, 0.6667, 0.4996], ["C", 0.3333, 0.0, 0.4996], ["C", 0.1667, 0.1667, 0.4996], ["C", 0.3333, 0.5, 0.4996], ["C", 0.5, 0.8333, 0.4996], ["C", 0.5, 0.3333, 0.4996], ["C", 0.6667, 0.6667, 0.4996], ["C", 0.8333, 0.0, 0.4996], ["C", 0.6667, 0.1667, 0.4996], ["C", 0.8333, 0.5, 0.4996], ["C", 0.0, 0.8333, 0.4996], ["C", 0.0, 0.3333, 0.4996], ["Si", 0.1667, 0.6667, 0.4562], ["Si", 0.3333, 0.0, 0.4562], ["Si", 0.1667, 0.1667, 0.4562], ["Si", 0.3333, 0.5, 0.4562], ["Si", 0.5, 0.8333, 0.4562], ["Si", 0.5, 0.3333, 0.4562], ["Si", 0.6667, 0.6667, 0.4562], ["Si", 0.8333, 0.0, 0.4562], ["Si", 0.6667, 0.1667, 0.4562], ["Si", 0.8333, 0.5, 0.4562], ["Si", 0.0, 0.8333, 0.4562], ["Si", 0.0, 0.3333, 0.4562], ["C", 1.0, 0.5, 0.4419], ["C", 0.1667, 0.8333, 0.4419], ["C", 0.0, 0.0, 0.4419], ["C", 0.1667, 0.3333, 0.4419], ["C", 0.3333, 0.6667, 0.4419], ["C", 0.3333, 0.1667, 0.4419], ["C", 0.5, 0.5, 0.4419], ["C", 0.6667, 0.8333, 0.4419], ["C", 0.5, 1.0, 0.4419], ["C", 0.6667, 0.3333, 0.4419], ["C", 0.8333, 0.6667, 0.4419], ["C", 0.8333, 0.1667, 0.4419], ["Si", 1.0, 0.5, 0.3983], ["Si", 0.1667, 0.8333, 0.3983], ["Si", 0.0, 0.0, 0.3983], ["Si", 0.1667, 0.3333, 0.3983], ["Si", 0.3333, 0.6667, 0.3983], ["Si", 0.3333, 0.1667, 0.3983], ["Si", 0.5, 0.5, 0.3983], ["Si", 0.6667, 0.8333, 0.3983], ["Si", 0.5, 1.0, 0.3983], ["Si", 0.6667, 0.3333, 0.3983], ["Si", 0.8333, 0.6667, 0.3983], ["Si", 0.8333, 0.1667, 0.3983], ["C", 0.1667, 0.6667, 0.3838], ["C", 0.3333, 0.0, 0.3838], ["C", 0.1667, 0.1667, 0.3838], ["C", 0.3333, 0.5, 0.3838], ["C", 0.5, 0.8333, 0.3838], ["C", 0.5, 0.3333, 0.3838], ["C", 0.6667, 0.6667, 0.3838], ["C", 0.8333, 0.0, 0.3838], ["C", 0.6667, 0.1667, 0.3838], ["C", 0.8333, 0.5, 0.3838], ["C", 0.0, 0.8333, 0.3838], ["C", 0.0, 0.3333, 0.3838], ["H", 0.1667, 0.6667, 0.3592], ["H", 0.3333, 0.0, 0.3592], ["H", 0.1667, 0.1667, 0.3592], ["H", 0.3333, 0.5, 0.3592], ["H", 0.5, 0.8333, 0.3592], ["H", 0.5, 0.3333, 0.3592], ["H", 0.6667, 0.6667, 0.3592], ["H", 0.8333, 0.0, 0.3592], ["H", 0.6667, 0.1667, 0.3592], ["H", 0.8333, 0.5, 0.3592], ["H", 0.0, 0.8333, 0.3592], ["H", 0.0, 0.3333, 0.3592], ["Si", 0.0029, 0.5001, 0.9979], ["Si", 0.171, 0.8376, 0.9988], ["Si", 0.003, 0.0007, 0.0009], ["Si", 0.1697, 0.3366, 0.9995], ["Si", 0.3361, 0.6707, 0.0024], ["Si", 0.3361, 0.1669, 0.9996], ["Si", 0.5003, 0.4969, 0.9993], ["Si", 0.6668, 0.8291, 0.0014], ["Si", 0.5024, 0.0019, 0.0032], ["Si", 0.6669, 0.3313, 0.9989], ["Si", 0.8346, 0.6668, 1.0], ["Si", 0.8322, 0.1586, 0.9981], ["C", 0.1668, 0.6681, 0.0141], ["C", 0.3344, 0.0014, 0.0151], ["C", 0.1695, 0.1689, 0.0136], ["C", 0.3359, 0.5023, 0.0144], ["C", 0.5028, 0.8345, 0.0157], ["C", 0.5013, 0.3318, 0.0142], ["C", 0.6666, 0.6629, 0.0146], ["C", 0.8352, 0.9971, 0.0149], ["C", 0.6706, 0.1677, 0.0146], ["C", 0.8352, 0.4992, 0.0134], ["C", 0.0028, 0.8339, 0.0139], ["C", 0.9995, 0.331, 0.0128], ["Si", 0.1658, 0.6668, 0.0576], ["Si", 0.333, 0.0003, 0.0581], ["Si", 0.1672, 0.1673, 0.0575], ["Si", 0.3338, 0.5003, 0.0578], ["Si", 0.5005, 0.8333, 0.0586], ["Si", 0.5004, 0.3328, 0.0575], ["Si", 0.6665, 0.6654, 0.0578], ["Si", 0.8339, 0.9998, 0.0579], ["Si", 0.6679, 0.1675, 0.0578], ["Si", 0.8336, 0.4994, 0.0572], ["Si", 0.0006, 0.8332, 0.0576], ["Si", 0.9993, 0.3327, 0.0569], ["C", 0.1667, 0.5, 0.0722], ["C", 0.3333, 0.8333, 0.0722], ["C", 0.1667, 1.0, 0.0722], ["C", 0.3333, 0.3333, 0.0722], ["C", 0.5, 0.6667, 0.0722], ["C", 0.5, 0.1667, 0.0722], ["C", 0.6667, 0.5, 0.0722], ["C", 0.8333, 0.8333, 0.0722], ["C", 0.6667, 1.0, 0.0722], ["C", 0.8333, 0.3333, 0.0722], ["C", 0.0, 0.6667, 0.0722], ["C", 0.0, 0.1667, 0.0722], ["Si", 0.1667, 0.5, 0.1157], ["Si", 0.3333, 0.8333, 0.1157], ["Si", 0.1667, 1.0, 0.1157], ["Si", 0.3333, 0.3333, 0.1157], ["Si", 0.5, 0.6667, 0.1157], ["Si", 0.5, 0.1667, 0.1157], ["Si", 0.6667, 0.5, 0.1157], ["Si", 0.8333, 0.8333, 0.1157], ["Si", 0.6667, 1.0, 0.1157], ["Si", 0.8333, 0.3333, 0.1157], ["Si", 0.0, 0.6667, 0.1157], ["Si", 0.0, 0.1667, 0.1157], ["C", 0.1667, 0.6667, 0.1302], ["C", 0.3333, 0.0, 0.1302], ["C", 0.1667, 0.1667, 0.1302], ["C", 0.3333, 0.5, 0.1302], ["C", 0.5, 0.8333, 0.1302], ["C", 0.5, 0.3333, 0.1302], ["C", 0.6667, 0.6667, 0.1302], ["C", 0.8333, 0.0, 0.1302], ["C", 0.6667, 0.1667, 0.1302], ["C", 0.8333, 0.5, 0.1302], ["C", 0.0, 0.8333, 0.1302], ["C", 0.0, 0.3333, 0.1302], ["Si", 0.1667, 0.6667, 0.1736], ["Si", 0.3333, 0.0, 0.1736], ["Si", 0.1667, 0.1667, 0.1736], ["Si", 0.3333, 0.5, 0.1736], ["Si", 0.5, 0.8333, 0.1736], ["Si", 0.5, 0.3333, 0.1736], ["Si", 0.6667, 0.6667, 0.1736], ["Si", 0.8333, 0.0, 0.1736], ["Si", 0.6667, 0.1667, 0.1736], ["Si", 0.8333, 0.5, 0.1736], ["Si", 0.0, 0.8333, 0.1736], ["Si", 0.0, 0.3333, 0.1736], ["C", 1.0, 0.5, 0.1879], ["C", 0.1667, 0.8333, 0.1879], ["C", 0.0, 0.0, 0.1879], ["C", 0.1667, 0.3333, 0.1879], ["C", 0.3333, 0.6667, 0.1879], ["C", 0.3333, 0.1667, 0.1879], ["C", 0.5, 0.5, 0.1879], ["C", 0.6667, 0.8333, 0.1879], ["C", 0.5, 1.0, 0.1879], ["C", 0.6667, 0.3333, 0.1879], ["C", 0.8333, 0.6667, 0.1879], ["C", 0.8333, 0.1667, 0.1879], ["Si", 1.0, 0.5, 0.2315], ["Si", 0.1667, 0.8333, 0.2315], ["Si", 0.0, 0.0, 0.2315], ["Si", 0.1667, 0.3333, 0.2315], ["Si", 0.3333, 0.6667, 0.2315], ["Si", 0.3333, 0.1667, 0.2315], ["Si", 0.5, 0.5, 0.2315], ["Si", 0.6667, 0.8333, 0.2315], ["Si", 0.5, 1.0, 0.2315], ["Si", 0.6667, 0.3333, 0.2315], ["Si", 0.8333, 0.6667, 0.2315], ["Si", 0.8333, 0.1667, 0.2315], ["C", 0.1667, 0.6667, 0.2459], ["C", 0.3333, 0.0, 0.2459], ["C", 0.1667, 0.1667, 0.2459], ["C", 0.3333, 0.5, 0.2459], ["C", 0.5, 0.8333, 0.2459], ["C", 0.5, 0.3333, 0.2459], ["C", 0.6667, 0.6667, 0.2459], ["C", 0.8333, 0.0, 0.2459], ["C", 0.6667, 0.1667, 0.2459], ["C", 0.8333, 0.5, 0.2459], ["C", 0.0, 0.8333, 0.2459], ["C", 0.0, 0.3333, 0.2459], ["H", 0.1667, 0.6667, 0.2705], ["H", 0.3333, 0.0, 0.2705], ["H", 0.1667, 0.1667, 0.2705], ["H", 0.3333, 0.5, 0.2705], ["H", 0.5, 0.8333, 0.2705], ["H", 0.5, 0.3333, 0.2705], ["H", 0.6667, 0.6667, 0.2705], ["H", 0.8333, 0.0, 0.2705], ["H", 0.6667, 0.1667, 0.2705], ["H", 0.8333, 0.5, 0.2705], ["H", 0.0, 0.8333, 0.2705], ["H", 0.0, 0.3333, 0.2705], ["O", 0.1485, 0.4931, 0.7198], ["Hf", 0.2895, 0.4721, 0.8607], ["N", 0.786, 0.636, 0.8027], ["N", 0.6671, 0.3252, 0.9587], ["O", 0.1157, 0.4823, 0.8345], ["O", 0.6837, 0.8524, 0.6669], ["Hf", 0.3359, 0.365, 0.7594], ["O", 0.2198, 0.1796, 0.9136], ["O", 0.8463, 0.4531, 0.8363], ["O", 0.5673, 0.2511, 0.8327], ["Hf", 0.1843, 0.5119, 0.9369], ["O", 0.194, 0.8297, 0.6678], ["N", 0.5007, 0.5177, 0.6698], ["Ti", 0.8312, 0.4686, 0.7436], ["O", 0.6323, 0.7858, 0.9033], ["O", 0.0046, 0.9995, 0.9623], ["O", 0.419, 0.6869, 0.8475], ["O", 0.916, 0.2445, 0.7922], ["O", 0.3865, 0.7462, 0.7793], ["Ti", 0.0634, 0.8406, 0.7462], ["Ti", 0.0118, 0.3457, 0.6944], ["O", 0.8577, 0.2281, 0.8507], ["Ti", 0.2145, 0.6294, 0.7521], ["Ti", 0.4257, 0.1169, 0.8591], ["Hf", 0.5531, 0.7208, 0.7534], ["O", 0.9938, 0.4712, 0.6674], ["O", 0.8472, 0.3254, 0.7211], ["Hf", 0.4913, 0.8355, 0.8843], ["O", 0.4726, 0.2125, 0.8948], ["N", 0.1953, 0.8624, 0.9584], ["O", 0.2026, 0.7859, 0.7314], ["O", 0.5648, 0.0559, 0.7913], ["O", 0.9859, 0.0102, 0.6668], ["Ti", 0.8215, 0.8152, 0.8149], ["O", 0.4624, 0.0725, 0.7263], ["O", 0.1987, 0.2987, 0.8353], ["O", 0.2768, 0.3032, 0.7173], ["O", 0.6617, 0.4981, 0.91], ["Hf", 0.8333, 0.5104, 0.9364], ["O", 0.9601, 0.8911, 0.9091], ["O", 0.3102, 0.7127, 0.9082], ["O", 0.2482, 0.9797, 0.7766], ["O", 0.3322, 0.1638, 0.9614], ["O", 0.4022, 0.4785, 0.8995], ["Hf", 0.3464, 0.8424, 0.6949], ["Hf", 0.5932, 0.4408, 0.8075], ["O", 0.6655, 0.4175, 0.7216], ["Hf", 0.4345, 0.3321, 0.9281], ["O", 0.8066, 0.7537, 0.8578], ["Hf", 0.6859, 0.5994, 0.7017], ["Ti", 0.1466, 0.1441, 0.6929], ["O", 0.5118, 0.9913, 0.9111], ["O", 0.9867, 0.885, 0.7852], ["O", 0.666, 0.8198, 0.9642], ["O", 0.654, 0.3145, 0.6662], ["Ti", 0.0204, 0.7986, 0.8791], ["O", 0.9656, 0.6153, 0.8947], ["Hf", 0.6786, 0.1644, 0.9346], ["Hf", 0.7442, 0.2454, 0.8105], ["N", 0.0142, 0.5081, 0.9577], ["Ti", 0.8559, 0.0618, 0.8601], ["O", 0.5029, 0.007, 0.668], ["Hf", 0.5058, 0.8589, 0.8147], ["Hf", 0.9539, 0.4314, 0.8727], ["O", 0.7252, 0.7938, 0.7241], ["Ti", 0.8003, 0.9806, 0.698], ["Ti", 0.3471, 0.8558, 0.9413], ["O", 0.9772, 0.155, 0.711], ["O", 0.1981, 0.9165, 0.8956], ["O", 0.4004, 0.719, 0.7239], ["N", 0.7467, 0.3895, 0.7808], ["O", 0.4481, 0.2694, 0.776], ["O", 0.0994, 0.9823, 0.7217], ["O", 0.8302, 0.0687, 0.8998], ["O", 0.6677, 0.8291, 0.7937], ["O", 0.4889, 0.4772, 0.9622], ["Ti", 0.4337, 0.0915, 0.7669], ["O", 0.9698, 0.012, 0.8327], ["O", 0.5152, 0.4904, 0.8452], ["Ti", 0.9427, 0.6086, 0.8098], ["O", 0.8939, 0.6697, 0.7328], ["O", 0.1606, 0.2002, 0.7819], ["N", 0.1687, 0.3394, 0.6696], ["O", 0.1257, 0.4308, 0.8929], ["O", 0.5041, 0.5382, 0.7824], ["Ti", 0.1528, 0.009, 0.9306], ["N", 0.8139, 0.1243, 0.9589], ["O", 0.4827, 0.5376, 0.7275], ["O", 0.3352, 0.668, 0.6679], ["O", 0.2665, 0.0816, 0.8369], ["O", 0.8197, 0.1687, 0.6683], ["O", 0.222, 0.4655, 0.7743], ["O", 0.6755, 0.0165, 0.7166], ["O", 0.8119, 0.332, 0.9061], ["O", 0.5009, 0.0001, 0.9654], ["O", 0.8196, 0.6574, 0.6674], ["Hf", 0.6535, 0.1889, 0.6992], ["O", 0.0457, 0.754, 0.8375], ["Ti", 0.1354, 0.0533, 0.807], ["Ti", 0.0995, 0.3443, 0.8051], ["Ti", 0.3479, 0.5024, 0.692], ["O", 0.1837, 0.3594, 0.9618], ["O", 0.8382, 0.6648, 0.9624], ["O", 0.3347, 0.6877, 0.964], ["O", 0.4444, 0.9514, 0.8498], ["Hf", 0.8206, 0.945, 0.9363], ["Hf", 0.6242, 0.6132, 0.8821], ["O", 0.6768, 0.9358, 0.8473], ["O", 0.045, 0.603, 0.773], ["O", 0.2906, 0.149, 0.6674]]}, "definitions": "The barrier for holes is the channel's valence edge less the insulator's, and that for electrons is the insulator's conduction edge less the channel's. By our own rule, the glass's valence edge passes over one filled level for every 20 anions, which in oxides usually puts it 0.2 to 0.7 eV under the highest, and with nitrogen can put it further. Its conduction edge passes over up to as many empty levels that are spread over fewer than ten atoms.", "run_times": ["r²SCAN and HSE06 on the channel's crystal (8 atoms): 8 s on 16 vCPUs (Intel Xeon).", "melt, quench and vibrations of the glass with PET-MAD, 6 runs (99 atoms): 1,106 to 1,254 s each on 4 vCPUs (Intel Xeon).", "r²SCAN relaxation of the glass in the DFT code, 6 runs (99 atoms): 275 to 883 s each on 16 vCPUs (AMD EPYC, Intel Xeon).", "levels of the glass in the DFT code, once with HSE06 and twice with dielectric-dependent PBE0, 6 runs (99 atoms): 352 to 771 s each on 16 vCPUs (AMD EPYC).", "melt and quench of the insulator on the channel with PET-MAD, 10 runs (278 atoms): 705 to 2,109 s each on 16 vCPUs (AMD EPYC, Intel Xeon).", "r²SCAN relaxation of the stack in the DFT code, 10 runs (374 atoms): 266 to 608 s each on 16 vCPUs (AMD EPYC)."]}